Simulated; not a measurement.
{"formula": "Mn8Ga4CN3", "space_group": "P-3m1", "property": "orbital make-up of the electronic states", "method": {"name": "r²SCAN, with Löwdin's projections of the states", "program": "our DFT code", "known_error": "In our tests on 61 crystals, our DFT code and VASP agreed within 0.05 eV on a centre and 1 point on a share nine times in ten, but another choice of orbitals often changes a share by 10 to 60% of itself, and typically moves a centre by 0.1 eV, or by 0.3 for an early metal's d and 0.7 for a metal's p."}, "notes": ["Our DFT code projects the states on free atoms' orbitals, made orthogonal by Löwdin's method, and our own script averages over energy, so counts and shares are approximate.", "A shell's centre is the mean energy of the middle 80% of its filled states, over all its element's atoms, and its marks are the means around their 10% and 90% points. Its count includes its share of the bonds, so a formally empty shell has one too.", "What a shell has below the lowest energy that is counted, as in the 2s bands of N, O and F, is left out, so its count can be short.", "Energies are from the Fermi level, and states are counted down to −12 eV, or −17 for Ga 4s. A shell may have gaps between its marks, so its centre is a mean and needn't be a level. Weight in a distant band can pull a mark far out, and the centre too.", "Densities of states are of both spins, and are converged to about 5%, except beside narrow peaks and in dips. Those at the Fermi level are averaged over about 0.1 eV, so beside a steep edge they take in its tail.", "The rest of the states lies in shells that aren't named, such as most elements' outer s, or in no orbital, as between the atoms. Most metals' empty p shells aren't projected on, so their neighbours' counts and shares take in part of that weight.", "The remaining notes are on the crystal's structure and ground state.", "r²SCAN can give a metal moments that are too large, or that the real one lacks, and can choose the wrong order.", "r²SCAN's large moments on Mn made several metals' volumes over 5% too large in our tests."], "caution": "The crystal's structure or ground state is in some doubt; see the notes after the results.", "structure": {"cell": {"a": 2.915, "c": 25.641}, "sites": [["Mn", "2d", "1/3", "2/3", 0.043], ["Mn", "2d", "1/3", "2/3", 0.2024], ["Mn", "2d", "1/3", "2/3", 0.5446], ["Mn", "2d", "1/3", "2/3", 0.7083], ["Ga", "2d", "1/3", "2/3", 0.3736], ["Ga", "2d", "1/3", "2/3", 0.8785], ["C", "1a", 0, 0, 0], ["N", "1b", 0, 0, 0.5], ["N", "2c", 0, 0, 0.2472]], "relaxed_in": "r²SCAN", "starting_structure": "a calculated one, made by putting other elements into a structure from the Materials Project or the Crystallography Open Database and relaxing it with the learned potential PET-OMat"}, "values": {"filled_shells": {"Mn 3d": {"electrons_per_atom": 5.5, "centre_eV": -3.15, "lower_mark_eV": -6.1, "upper_mark_eV": -0.9}, "Ga 4s": {"electrons_per_atom": 1.2, "centre_eV": -6.89, "lower_mark_eV": -10.3, "upper_mark_eV": -2.5}, "Ga 4p": {"electrons_per_atom": 2.4, "centre_eV": -3.96, "lower_mark_eV": -8.5, "upper_mark_eV": -1.0}, "C 2p": {"electrons_per_atom": 3.4, "centre_eV": -4.7, "lower_mark_eV": -6.6, "upper_mark_eV": -1.7}, "N 2p": {"electrons_per_atom": 4.3, "centre_eV": -5.78, "lower_mark_eV": -7.7, "upper_mark_eV": -2.1}}, "states_at_the_fermi_level_per_eV_per_atom": 0.44, "mean_states_per_eV_per_atom_in_ranges_from_the_fermi_level": {"−1.5 to 0 eV": 0.44, "−0.3 to 0 eV": 0.47, "0 to 0.3 eV": 0.51, "0 to 1.5 eV": 0.51}, "shares_at_the_fermi_level_percent": {"Mn 3d": 66, "Ga 4p": 13, "N 2p": 9, "Ga 4s": 5, "C 2p": 2, "the rest": 5}, "states_at_the_fermi_level_per_eV_per_atom_of_its_element": {"Mn 3d": 0.59, "Ga 4s": 0.08, "Ga 4p": 0.24, "C 2p": 0.12, "N 2p": 0.2}}, "ground_state": {"method": "r²SCAN", "program": "our DFT code", "energy_above_hull_meV_per_atom": 46, "magnetic_order": "antiferromagnetic"}, "notes_on_the_results": {"notes": ["Within 1.5 eV of the Fermi level the density of states, per eV and atom and averaged over about 0.1 eV, is highest (0.85) at the upper end of that range. Within 1.5 eV of the Fermi level it is lowest (0.28) at +0.65 eV.", "The remaining notes are on the crystal's structure and ground state.", "In its magnetic order, a distortion strains the crystal by up to 1.3% and shifts atoms by up to 0.09 Å, which is averaged out in the structure that is given."]}, "run_times": {"this_property": ["Our DFT code, r²SCAN single point with density of states (32 atoms, 1,008 k-points, 6,292-point k-mesh for the density of states, spin-polarised): 17 min on 32 vCPUs (Intel Xeon)."]}}